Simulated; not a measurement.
{"formula": "AuGeP", "space_group": "C2", "property": "Mössbauer parameters", "of": {"nucleus": "197Au"}, "method": {"name": "r²SCAN", "program": "dft", "known_error": "Those of linear gold(I) were 11 to 38% too small, and those of square-planar gold(III) up to 1.9 mm/s off, most of all where the measured one is near zero."}, "notes": ["Spin–orbit coupling is left out, which can move the gradients at and beside Au. In our tests it moved some heavy elements' by next to nothing, and Bi's in Bi₂Se₃ by over half.", "The line was fitted to shifts from −1.47 to +2.45 mm/s, so one outside that range may be further off."], "caution": "The crystal's structure or ground state is in some doubt; see the notes after the results.", "structure": {"cell": {"a": 7.347, "b": 6.091, "c": 6.162, "beta": 119.51}, "sites": [["Au", "4c", 0.2456, 0, 0.2577], ["Ge", "4c", 0.1901, 0.381, 0.0845], ["P", "4c", 0.1723, 0.1295, 0.579]], "relaxed_in": "r²SCAN", "starting_structure": "a guess, made by putting other elements into another crystal's structure, and relaxing or resizing it with learned potentials"}, "values": {"sites": {"Au": {"isomer_shift_mm_per_s": null, "quadrupole_splitting_mm_per_s": 5.28, "Vzz_1e21_V_per_m2": 49.7, "asymmetry": 0.1, "Vzz_axis": "at 86° to its shortest bond (to P)"}}}, "ground_state": {"method": "r²SCAN", "program": "dft", "energy_above_hull_meV_per_atom": 35, "magnetic_order": "none"}, "notes_on_the_results": {"notes": ["The parameters are for atoms at rest. Velocities are for the γ ray of 77.3 keV. The splitting has the sign of eQVzz, for the ground level's tabulated quadrupole moment Q of +547 mb (Stone, IAEA, INDC(NDS)-0833, 2021).", "At Au the isomer shift comes out as +3.77 mm/s.", "By Löwdin's projections in the DFT code, Au's d orbitals hold 9.51 electrons, and dxy + dx²−y² − (dxz + dyz)/2 − dz² is −0.29, with z along the axis of Vzz. These counts move charge from anions to cations, so they compare only between sites with like neighbours, and to about 0.03 electron. A positive imbalance makes Vzz more positive, but uneven p orbitals, which aren't counted, often outweigh it.", "The isomer shift is against a source in Pt, from the density at the nucleus by a straight line that is fitted to the measured shifts of 12 sites. It misses those by nearly a fifth of their range, so the shift isn't given as a value.", "The remaining notes are on the crystal's structure and ground state.", "The crystal lies 35 meV per atom above another structure of this formula, one from our own calculations in space group Cc.", "In r²SCAN, a gap as narrow as this crystal's is often half the real one, or less."]}, "run_times": {"this_property": ["r²SCAN single point with electric field gradients (6 atoms, 324 k-points): 15 s on 4 vCPUs (Intel Xeon).", "r²SCAN single point (6 atoms, 324 k-points): 19 s on 4 vCPUs (AMD EPYC).", "Together these used 2.3 vCPU-minutes."]}}